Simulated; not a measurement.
{"formula": "Au6In", "space_group": "P4/mmm", "property": "Mössbauer parameters", "of": {"nucleus": "197Au"}, "method": {"name": "r²SCAN", "program": "dft", "known_error": "Those of linear gold(I) were 11 to 38% too small, and those of square-planar gold(III) up to 1.9 mm/s off, most of all where the measured one is near zero."}, "notes": ["Spin–orbit coupling is left out, which can move the gradients at and beside Au and In. In our tests it moved some heavy elements' by next to nothing, and Bi's in Bi₂Se₃ by over half."], "structure": {"cell": {"a": 4.046, "c": 8.285}, "sites": [["Au", "1a", 0, 0, 0], ["Au", "1d", 0.5, 0.5, 0.5], ["Au", "4i", 0, 0.5, 0.2351], ["In", "1b", 0, 0, 0.5]], "relaxed_in": "r²SCAN", "starting_structure": "a calculated one from the Alexandria database"}, "values": {"sites": {"Au1": {"isomer_shift_mm_per_s": null, "quadrupole_splitting_mm_per_s": -1.39, "Vzz_1e21_V_per_m2": -13.1, "asymmetry": 0, "Vzz_axis": "along c"}, "Au2": {"isomer_shift_mm_per_s": null, "quadrupole_splitting_mm_per_s": -1.31, "Vzz_1e21_V_per_m2": -12.3, "asymmetry": 0, "Vzz_axis": "along c"}, "Au3": {"isomer_shift_mm_per_s": null, "quadrupole_splitting_mm_per_s": 0.85, "Vzz_1e21_V_per_m2": 7.36, "asymmetry": 0.77, "Vzz_axis": "along c"}}}, "ground_state": {"method": "r²SCAN", "program": "dft", "energy_above_hull_meV_per_atom": 70, "magnetic_order": "none"}, "notes_on_the_results": {"notes": ["The parameters are for atoms at rest. Velocities are for the γ ray of 77.3 keV. The splitting has the sign of eQVzz, for the ground level's tabulated quadrupole moment Q of +547 mb (Stone, IAEA, INDC(NDS)-0833, 2021). A site's number counts its element's sites in the structure's order.", "At Au1 the isomer shift comes out as +1.10 mm/s.", "At Au2 the isomer shift comes out as +0.72 mm/s.", "At Au3 the isomer shift comes out as +0.23 mm/s.", "By Löwdin's projections in the DFT code, Au1's d orbitals hold 9.76 electrons, and dxy + dx²−y² − (dxz + dyz)/2 − dz² is +0.05, with z along the axis of Vzz; Au2's d orbitals hold 9.73 electrons, and dxy + dx²−y² − (dxz + dyz)/2 − dz² is −0.06, with z along the axis of Vzz; Au3's d orbitals hold 9.74 electrons, and dxy + dx²−y² − (dxz + dyz)/2 − dz² is −0.01, with z along the axis of Vzz. These counts move charge from anions to cations, so they compare only between sites with like neighbours, and to about 0.03 electron. A positive imbalance makes Vzz more positive, but uneven p orbitals, which aren't counted, often outweigh it.", "The isomer shift is against a source in Pt, from the density at the nucleus by a straight line that is fitted to the measured shifts of 12 sites. It misses those by nearly a fifth of their range, so the shift isn't given as a value."]}, "run_times": {"this_property": ["r²SCAN single point with electric field gradients (7 atoms, 2,744 k-points): 57 s on 4 vCPUs (Intel Xeon).", "r²SCAN single point with electric field gradients on a coarser k-mesh as a check (7 atoms, 1,352 k-points): 45 s on 4 vCPUs (Intel Xeon).", "r²SCAN single point (7 atoms, 648 k-points): 25 s on 4 vCPUs (Intel Xeon).", "Together these used 8.5 vCPU-minutes."]}}